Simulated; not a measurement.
{"fragment": "Al(CH3)Br", "formula": "AlCH3Br", "face": "D0₂₃-ZrAl₃(110)", "about": "Part of a network of reactions for the thermal atomic layer deposition of ZrAl3 on itself. The slab was cut from the crystal at rev-vdW-DF2's lattice (a = 4.007, c = 17.296 Å), and is 8.6 Å thick, with its lowest 57% of atoms held and Al outermost. In rev-vdW-DF2 it had the lowest surface energy of 26 endings of 5 low-index faces that aren't polar, each in its smallest cell, at chemical potentials midway between those of the film's equilibria with its two neighbouring solids. In rev-vdW-DF2's tests of this slab with Cl, CO and an adatom, a finer k-mesh than the energies' moved an energy of adsorption by up to 0.03 eV (1.9%), a wider cell (where the site was the same) by 0.01 eV (0.7%), and more held layers by 0.05 eV (3.6%), where the percentages are of those energies' mean size. The film is taken to be this form of the crystal, though it may grow in another, or be amorphous.", "method": "Plane-wave PAW DFT. rev-vdW-DF2 made the structures and vibrations, from starts that learned potentials proposed, and r²SCAN+rVV10, optB88-vdW and RPBE are single points on those structures. optB88-vdW is close kin to rev-vdW-DF2, so their agreement shows little, and RPBE has no dispersion, so it binds large fragments too weakly. A star marks what is adsorbed. Each fragment is alone in its cell on a clean face, where a film that grows is crowded and rough. Energies are electronic, with no zero-point energy unless they say so. The slab is Al66Zr18, with its lowest 48 atoms held, in a cell of 1.47 nm² by 25 Å, with a dipole correction. Its k-mesh is 2×2 shifted for structures and 3×3 shifted for energies, which are extrapolated from a Gaussian smearing of 0.2 eV. Each energy had a search for lower electronic states. rev-vdW-DF2's also tested for a magnet, and the other methods have spin only where it found one. Free molecules and solids were relaxed in rev-vdW-DF2 too, in cells and meshes of their own, and each method has one cutoff for them and the slab. Atoms count as bonded within 1.22 times the sum of their covalent radii plus 0.1 Å, and hollows of different stacking aren't told apart. Wavenumbers are with the slab held still, so by the reduced mass the stretch of a bond to one of its atoms is too low, by up to about half where that atom is much the lighter.", "search": "The learned potential PET-MAD relaxed 112 starts, which were made by docking it at random sites. It then tried 64 changes to the lowest. Another learned potential relaxed 144 more starts. DFT relaxed 2 of the proposed structures.", "known_errors": ["Against 9 binding energies of H, O and small molecules on Ru, Rh and Ir, derived from measurements, the mean absolute error was 0.33 eV (29% of the mean size) in rev-vdW-DF2, 0.49 (43%) in r²SCAN+rVV10, 0.33 (29%) in optB88-vdW and 0.29 (25%) in RPBE. In rev-vdW-DF2, all of them were too strong. RPBE's error is mostly that of NH₃ and two alkanes, which it binds too weakly or not at all. In rev-vdW-DF2, 7 differences between them of over 0.2 eV (0.61 on average) were 25% off, and 100% had the right sign. So rev-vdW-DF2 missed our pass mark (0.2 eV and 25%, with differences under 50% off and 85% right in sign). Trends between faces are barely tested. No measured case had a halogen, a precursor or a large ligand, or was on Mo or a compound.", "In all 26 whole reactions that were checked against tabulated enthalpies (of metal halides, carbonyls and RuO₄), all four methods put the way from the gaseous precursor to the film too far uphill, by a mean 1.6 to 1.9 eV a molecule (47% to 57% of the mean size). Their spread doesn't show this error, and how it's shared among the steps is unknown.", "A random 75 early fragments were searched again, about three times as hard and from another seed. In rev-vdW-DF2 that found a state over 0.1 eV lower (3% of a mean formation energy) in 6 of them, by at most 0.8 eV. The larger ones among them had had about 50 to 65 starts on PET-MAD, where later ones have 112."], "first_starts_that_became_something_else_on_PET-MAD": {"Al(CH3)* + Br*": 24, "AlBr* + CH3*": 2, "Al* + CH3* + Br*": 1}, "formation_energy_eV": {"reaction": "Al(solid) + HBr(g) + CH4(g) → Al(CH3)Br* + H2(g)", "rev-vdW-DF2": -1.69, "r²SCAN+rVV10": -1.73, "optB88-vdW": -1.83, "RPBE": -1.13, "range": "0.70 eV, 44% of their mean size (0.14 eV without RPBE)", "signs": "agree"}, "in_rev-vdW-DF2": {"bonded": "Al to 4 Al and 1 Zr; Br to 1 Al", "bonds_to_the_slab_Å": {"Al1–Zr(s)": [2.8], "Al1–Al(s)": [2.88, 2.97, 3.04, 3.13], "Br2–Al(s)": [2.54]}, "own_bonds_Å": {"Al1–Br2": 2.6, "Al1–C3": 1.97, "C3–H4": 1.1, "C3–H5": 1.1, "C3–H6": 1.1}, "bader_charge_e": -0.56, "bader_charges_e": {"Al1": 0.97, "Br2": -0.82, "C3": -0.72, "H4": 0.01, "H5": 0.01, "H6": -0.01}, "work_function_eV": {"clean": 4.21, "with_it": 4.34}, "d_band_centre_of_the_bonded_atoms_when_clean_eV": 1.24, "largest_move_of_a_slab_atom_Å": 0.09, "poses_and_their_eV_above_it_on_the_structures_mesh": [["Al to 4 Al and 1 Zr; Br to 1 Al", 0.0], ["Al to 4 Al and 1 Zr; Br to 1 Al", 0.02]], "structure_Å": "Al1 0.00 0.00 1.31; Br2 2.29 0.16 2.52; C3 -1.15 -0.10 2.92; H4 -0.76 -0.86 3.61; H5 -1.14 0.87 3.45; H6 -2.19 -0.35 2.67; Zr(s) 0.18 0.05 -1.48; Al(s) 2.67 -0.42 0.07; Al(s) 0.69 -2.47 0.01; Al(s) -2.46 0.61 -0.35; Al(s) -0.40 2.66 -0.29"}, "run_times": ["a search for a fragment's poses with the learned potential PET-MAD (90 atoms): 566 s on 16 vCPUs (Intel Xeon).", "relaxations with a learned potential, and not DFT (90 atoms): 9 s on one shared H100.", "rev-vdW-DF2 relaxation of a slab, 3 runs (84 to 90 atoms): 34 to 188 s each on 16 vCPUs (AMD EPYC, Intel Xeon).", "rev-vdW-DF2 single point on a slab, with a search for lower electronic states, 3 runs (84 to 90 atoms): 63 to 272 s each on 16 vCPUs (AMD EPYC, Intel Xeon).", "r²SCAN+rVV10 single point on a slab, with a search for lower electronic states, 2 runs (84 to 90 atoms): 99 to 186 s each on 16 vCPUs (AMD EPYC).", "optB88-vdW single point on a slab, with a search for lower electronic states, 2 runs (84 to 90 atoms): 40 to 56 s each on 16 vCPUs (AMD EPYC).", "RPBE single point on a slab, with a search for lower electronic states, 2 runs (84 to 90 atoms): 31 to 69 s each on 16 vCPUs (AMD EPYC, Intel Xeon).", "rev-vdW-DF2 force constants of an adsorbate by finite differences in the DFT code (90 atoms): 1,376 s on 16 vCPUs (AMD EPYC)."]}